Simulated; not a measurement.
{"formula": "W4Co2C", "space_group": "Fd-3m", "property": "magnetic moments under pressure", "method": {"name": "r²SCAN, from cells of slightly less and more volume with the shape and atoms relaxed, at 0 K", "program": "dft", "known_error": "In our tests of r²SCAN on three strongly magnetic metals, the net moment's fall with pressure was within 12% of the measured one in two of them, but three times too small in YFe₂, and in 29 crystals whose d ln m/d ln V was 1 or more, another meta-GGA found no magnetic order in half, and typically differed by a factor of two in the rest."}, "notes": ["The values leave out spin–orbit coupling.", "The remaining notes are on the crystal's structure and ground state.", "r²SCAN puts the magnetic metals Cr, Fe and Co too low in energy beside many of their compounds, so one that has been made can seem unstable, most of all where that element is among its competing phases.", "r²SCAN can give a metal moments that are too large, or that the real one lacks, and can choose the wrong order."], "values": {"log_moment_slope_with_log_volume": 1.86, "hydrostatic_bulk_modulus_GPa": 325}, "structure": {"origin_choice": 2, "cell": {"a": 11.253}, "sites": [["W", "16c", 0, 0, 0], ["W", "48f", 0.4347, 0.125, 0.125], ["Co", "32e", 0.206, 0.206, 0.206], ["C", "16d", 0.5, 0.5, 0.5]], "relaxed_in": "r²SCAN", "starting_structure": "a calculated one from the Materials Project"}, "ground_state": {"method": "r²SCAN", "program": "dft", "energy_above_hull_meV_per_atom": 50, "magnetic_order": "ferromagnetic"}, "notes_on_the_results": {"notes": ["With 2% less and more volume (steps of 0.02 in ln V), and the shape and atoms relaxed, in the same magnetic order, the pressure changes by +6.78 and −6.21 GPa, which is a bulk modulus of 325 GPa.", "The integral of the spin density's size, which is 0.36 μB per atom, changes by −3.77% when squeezed and by +3.66% when stretched, so d ln m/d ln V is 1.86. The net moment changes by −0.038 and +0.031 μB per formula unit."]}, "run_times": {"this_property": ["r²SCAN relaxation in a fixed cell, 3 runs (28 atoms, 7×7×7 k-mesh, spin-polarised, 3 steps): 45 to 57 s each on 16 vCPUs (AMD EPYC), summing to 2.5 min."]}}